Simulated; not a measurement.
{"formula": "LaAsO", "space_group": "P2_1/m", "property": "Bader charges", "method": {"name": "r²SCAN, with Bader's analysis of the density", "program": "our DFT code", "known_error": "In our tests on over 100 crystals, our DFT code's and VASP's mean charges of an element differed by 0.01 e in the median, and by about 0.3 e at most, in perchlorates, where our DFT code's match a calculation with all the electrons."}, "notes": ["A Bader charge is not an oxidation state: in a salt it's usually smaller, and in an alloy it also counts how the atoms share the space.", "Our own script averages the atoms' charges, and gives any maximum of the density on a bond between two like atoms of a non-metal or metalloid to those atoms.", "Electrons between the atoms, as in an electride, count as an atom's unless the density has a maximum there."], "caution": "The crystal's structure or ground state is in some doubt; see the notes after the results.", "structure": {"cell": {"a": 4.257, "b": 4.064, "c": 7.303, "beta": 100.55}, "sites": [["La", "2e", 0.2032, 0.25, 0.3354], ["As", "2e", 0.3696, 0.25, 0.9246], ["O", "2e", 0.7478, 0.25, 0.4931]], "relaxed_in": "r²SCAN", "starting_structure": "a calculated one from the Alexandria database"}, "values": {"mean_charges_e": {"La": 2.0, "As": -0.64, "O": -1.36}, "mean_basin_volumes_Å3": {"La": 20.0, "As": 28.4, "O": 13.8}}, "ground_state": {"method": "r²SCAN", "program": "our DFT code", "energy_above_hull_meV_per_atom": 20, "magnetic_order": "none"}, "notes_on_the_results": {"notes": ["The remaining notes are on the crystal's structure and ground state.", "Started from a learned potential's guess instead, DFT relaxes the crystal into another form, with space group Cmcm and 20.19 Å³ per atom, which is 20 meV per atom lower.", "Another structure of this formula, one from Alexandria in space group Cmcm, lies 20 meV per atom below the crystal.", "The ground state's bands, in r²SCAN, touch or overlap only slightly, and that functional can close a real gap."]}, "run_times": {"this_property": ["Our DFT code, r²SCAN single point with Bader charges (6 atoms, 720 k-points): 33 s on 4 vCPUs (AMD EPYC)."]}}